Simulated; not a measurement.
{"title": "A matched pair for the selective deposition of Ru: Ru(EtCp)₂, with aniline as the inhibitor, on Ru(0001) and on crystalline HfO₂", "precursor": "Ru(EtCp)₂ [bis(ethylcyclopentadienyl)ruthenium]", "inhibitor": "aniline", "co-reactant": "H₂ [hydrogen]", "series": ["Selective deposition: Ru(EtCp)₂ [bis(ethylcyclopentadienyl)ruthenium], after aniline, on two surfaces. The first is bare Ru(0001), and the second is each member in turn"], "method": "Plane-wave PAW DFT, on periodic slabs. Learned potentials quenched any glass and proposed the poses and paths, and r²SCAN+rVV10 refined the lowest, so it gives the structures, bond lengths and charges. The other functionals' energies are single points on those structures, with hybrids only where the slab has a gap. A lower pose or path may exist, and only a few sorts of first reaction were searched. On a layer those were up to three sorts at what is left of the surface, and one attack on the inhibitor.", "known_errors": "Such calculations failed our test of whether they predict a measured selectivity. A kinetic rule, which we fixed beforehand, turned their energies into a call of growth on one surface, on the other, or with no selectivity. It was right for 22 of 50 published cases (44%), where always saying “no selectivity” is right for 25. Of the 25 selective cases it got 6 and had 3 backwards, and it called 9 of the other 25 selective. Where all the functionals agreed it was right for 19 of 38. On 24 further cases it got 11, as does that same guess. This tests the slabs, the energies and that rule together, and says nothing of any one energy's accuracy. The simpler comparisons of rates that are given here weren't tested themselves, and neither they nor the methods' agreement should be read as a forecast of whether or where a film grows. Each surface is one small, ideal patch, which is taken to stay as it is. A rate is that of the most reactive site that was found, however scarce, so a face with few such sites can seem as reactive as one with many. Steps, grain boundaries, dirt, later reactions, the precursor's decomposition in the gas and the growth of nuclei are left out, so a ratio of first steps' rates isn't a film's selectivity. This method's transition states missed our check against measurements: r²SCAN+rVV10 put 18 of 19, mostly of small molecules on silicon and metals, lower against the gas than experiments do, and was off by 0.38 eV on average (76% of their mean size, or 3.7 decades in a rate at 250 °C), and rev-vdW-DF2 by 0.30 eV (59%). A second check judged r²SCAN+rVV10's mean errors by pass marks that we fixed beforehand. Its measurements are mostly of small molecules, and its desorptions mostly of weakly bound ones, near 200 K. The 55 free-energy barriers to desorption from metals were 22% off, mostly too high, which passes, but is no better than guessing one value for all (rev-vdW-DF2 was 30% off, mostly too low, and misses). Without Au and Ag r²SCAN+rVV10's error is 32%, which would miss. The 31 on bare oxides and graphite were 18% off, which passes (rev-vdW-DF2 was 29% off, and misses). The 20 prefactors of desorption were 1.5 decades off, mostly too high, which only just passes, but is no better than guessing one value for all. The 16 free-energy barriers to a first reaction on metals were 26% off, mostly too low, which misses (rev-vdW-DF2 was 26% off, mostly too low, and misses). The 14 free-energy barriers to a layer's decomposition on metals were 51% off, mostly too high, which misses, and is no better than guessing one value for all (rev-vdW-DF2 was 50% off, and misses). The worst was four times too high, in a perfect layer that left its fragments no free site, and 3 more layers gave no value. The 10 chances that a precursor reacts at a collision were 4.2 decades off, too high in 8, which misses, and is no better than guessing one value for all (rev-vdW-DF2 was 4.0 decades off, too high in 8, and misses). About half of those references are our estimates from the dose that saturates a face, whereas the calculation is for its best site. The 12 chances that H₂ or CH₄ reacts at a collision with a metal were 1.6 decades off, too high in 12, which passes (rev-vdW-DF2 was 1.0 decades off, too high in 10, and passes). The 43 full layers' densities were 27% off, which misses. On metals the outcome was right for 42 of 43 molecules that react on heating, and 18 of 27 that leave whole, which misses. Another 5 of its slowest cases hadn't ended. No rate was checked for a precursor of Mo, Ru or Hf, on a native oxide, or for any precursor on a layer.", "definitions": "Energies are electronic ones, in eV, with no zero-point term. A binding energy, a top and a reaction energy count from the surface and the molecule apart, and are negative where they lie lower. A reaction's top is its highest saddle, or what stands in for one, and its products may lie higher still. Its barrier is that top above the whole molecule's bound state, as it's given. No barrier was searched between that state and the gas or a path's start, so the desorption barrier is taken as the binding's size. A reaction's values are those of the site where its path was followed, and its product may lie lower at another. A table of the fastest reaction's rates takes each method's own fastest at each temperature. But on a layer each reaction's way in from the gas was followed too, and gives the top where it's the harder step. A layer's loss counts from the intact layer, with any co-reactant apart. It's that of one of the better-held molecules, so a weaker one may go sooner, and the last ones later. A method that has no value for it is given r²SCAN+rVV10's in the fates. Those and the uptakes are a freshly dosed layer's, before any co-reactant. A star marks what is bound to the surface, and ·H a molecule or ligand that has taken up a hydrogen.", "rates": {"about": "Rates are by transition-state theory, from each named method's energies on r²SCAN+rVV10's structures, with a value for each temperature. The spread is the range of the methods' logarithms. rev-vdW-DF2 and optB88-vdW are close kin, so their agreement shows little. Gases are ideal, with their translation, rigid rotation, symmetry number and spin. Calculated vibrations are r²SCAN+rVV10's harmonic ones, of the whole molecule and of the surface's light atoms that it engages. A small imaginary one counts as real, and any under 50 cm⁻¹ is raised to that. Estimated vibrations come from a rule of ours, which turns a gas's rigid motions into soft vibrations and is fitted to calculated ones, so their prefactors are only typical ones. On 919 calculated states, most of them outside that fit, it misses the free energy's thermal part by 12% on average (about 13-fold in a rate at 280 °C), and by far more with bulky ligands, so it's shifted to match a like calculated state where there is one. For a bulky precursor that is bonded or reacting on an insulator's layer, that shift instead comes from fits of ours to how tightly its structure is held, made on about 4,000 calculated states. With each face left out in turn, they miss those states' thermal part by 5% on average (about threefold in a rate at 250 °C). They're less sure in the most crowded states, and at a top that is no saddle. On a conductor's layer the same fits are used, and are less sure, since they were made on insulators. They're corrected there by half of their mean miss on the clean face, for that precursor or else for others. Every site is taken to cover 0.2 nm², to match the calculated one, to ignore its neighbours and to trap each molecule that strikes it while it's empty. Desorption follows from that by detailed balance. “At once” marks a constant over kT/h, about 10¹³ s⁻¹, where this theory fails and no spread is given. A reaction's rate is how fast an unreacted site is converted for good, if that were its only reaction. A product can fall back until its by-product leaves, or until a further step uses it up, which is assumed to take a second. Only the time that a site spends unreacted is counted, so a rate can exceed that step's. A layer's group that leaves as a molecule counts as lost only once it's in the gas. An H atom that splits off an arriving molecule on a metal is assumed not to return. The rate includes the wait for a molecule, so it can't exceed the collisions, and methods that all reach that limit may still differ on the barrier. Tunnelling, other conformers and a weakly bound molecule's free gliding are left out, so the spread isn't the whole error. These are single steps on an ideal face, and not rates of growth.", "celsius": [150, 250, 350], "pressures_Pa": {"precursor": 10, "inhibitor": 100, "co-reactant": 100}}, "surfaces": {"Ru(0001)": {"is": "bare Ru(0001)", "work_function_eV": {"r²SCAN+rVV10": 5.15}}, "crystalline HfO₂": {"is": "hydroxylated monoclinic HfO₂(-111), with 2.3 terminal OH and 2.3 bridging OH per nm²", "note": "A terminal OH can lean over to bridge two Hf at almost no change of energy, so an adsorbate can move it. On the like face of ZrO₂ every OH is bridging.", "slab's_band_edges_from_the_vacuum_eV": {"r²SCAN+rVV10": {"highest_filled": -7.01, "lowest_empty": -2.15}, "HSE06-D3(BJ)": {"highest_filled": -7.74, "lowest_empty": -1.76}}}}, "precursor_on_the_clean_surfaces": {"Ru(0001)": {"cell": "1.01 nm², 64 atoms before the gas, 3×3 k-points and 510 eV", "doubts": ["Some of these results are doubtful; see the notes after them."], "whole_molecule": {"held_by": "3 bonds between its Ru and the face's Ru and 5 bonds between its C and the face's Ru", "shortest_distances_Å": {"its Ru to the face's Ru": 2.56, "its C to the face's Ru": 2.14}, "its_most_stretched_bond": "Ru–C, by 114%", "bader_charge_of_the_bound_molecule_e": -0.38, "binding_energy_eV": {"r²SCAN+rVV10": -3.15, "rev-vdW-DF2": -2.7, "optB88-vdW": -2.62, "spread": "0.53 eV (17%)"}, "vibrations": "calculated", "desorption": {"log10_prefactor_per_second_at_250_C": 18.1, "log10_rate_constant_per_second": {"r²SCAN+rVV10": [-20.3, -13.0, -8.0], "rev-vdW-DF2": [-15.0, -8.6, -4.3], "optB88-vdW": [-14.0, -7.9, -3.7], "spread": [6.3, 5.1, 4.3]}}}, "fastest_reaction_by_r²SCAN+rVV10_at_250_C": {"equation": "Ru(EtCp)₂ → C₁₄H₁₇Ru* + H*, by C–H scission", "doubts": ["Its top is the highest structure on the lowest way through all that DFT's search calculated, and may be no true saddle.", "Some of these results are doubtful; see the notes after them."], "sort": "scission of one of its C–H bonds", "lengths_at_its_top_Å": {"C–H, parting": 1.44}, "bader_charge_of_the_gas's_atoms_at_its_end_e": -0.59, "reaction_energy_eV": {"r²SCAN+rVV10": -3.94, "rev-vdW-DF2": -3.44, "optB88-vdW": -3.31, "spread": "0.63 eV (16%)"}, "vibrations": "calculated", "log10_prefactor_per_second_at_250_C": 13.0, "notes_on_the_results": {"doubts": ["An approximate top stands in for its transition state, so its rate is rough.", "On its path the molecule comes near its periodic image, so the values include that contact."]}}, "other_reactions": [{"equation": "Ru(EtCp)₂ → Ru(EtCp)* + EtCp*", "no_result": "DFT followed it, but its top, its product or its rate was unsound, so its values are left out. As calculated it wasn't clearly faster than those that are given, though it might be."}], "notes_on_the_results": {"doubts": ["The bound molecule comes within 2.3 Å of its periodic image, so its energy includes that contact.", "The bound molecule has a bond far longer than in the gas (Ru–C, by 114%), so it's only loosely called whole. Its binding, and the barriers that count from it, are those of a molecule that has already opened or partly come apart."]}}, "crystalline HfO₂": {"cell": "1.31 nm², 126 atoms before the gas, 1×1 k-points and 540 eV", "whole_molecule": {"held_by": "1 bond between its C and the face's Hf", "shortest_distances_Å": {"its C to the face's Hf": 2.87}, "bader_charge_of_the_bound_molecule_e": 0.04, "binding_energy_eV": {"r²SCAN+rVV10": -1.15, "rev-vdW-DF2": -0.87, "optB88-vdW": -1.16, "HSE06-D3(BJ)": -1.29, "ωB97M-V": -1.2, "spread": "0.42 eV (37%)"}, "vibrations": "calculated", "desorption": {"log10_prefactor_per_second_at_250_C": 17.8, "log10_rate_constant_per_second": {"r²SCAN+rVV10": [5.4, 7.8, 9.4], "rev-vdW-DF2": [8.7, 10.5, 11.6], "optB88-vdW": [5.2, 7.6, 9.2], "HSE06-D3(BJ)": [3.7, 6.4, 8.2], "ωB97M-V": [4.7, 7.2, 8.9], "spread": [5.0, 4.1, 3.4]}}}, "fastest_reaction_by_r²SCAN+rVV10_at_250_C": {"equation": "O–H* + Ru(EtCp)₂ → O–Ru(EtCp)* + EtCpH", "doubts": ["Its rate, and any one energy for its whole equation, let the by-product leave as the product takes its settled form, which has more bonds to the face. No barrier to that was searched for, so the rate is an upper limit."], "sort": "exchange of its EtCp with the face's O–H", "lengths_at_its_top_Å": {"O–H, parting": 1.29, "H–C, forming": 1.32, "Ru–O, forming": 2.1}, "vibrations": "calculated", "log10_prefactor_per_second_at_250_C": 12.7}, "other_reactions": [{"equation": "Ru(EtCp)₂ → Ru(EtCp)* + EtCp*", "doubts": ["Some of these results are doubtful; see the notes after them."], "r²SCAN+rVV10": {"reaction_energy_eV": 0.63}, "notes_on_the_results": {"doubts": ["At 250 °C its product mostly falls back.", "Its reaction energy is that of a lower form of the product, to which no way was calculated."]}}]}}, "inhibitor_on_the_clean_surfaces": {"Ru(0001)": {"cell": "1.01 nm², 64 atoms before the gas, 3×3 k-points and 510 eV", "whole_molecule": {"held_by": "3 bonds between its C and the face's Ru and 1 bond between its N and the face's Ru", "shortest_distances_Å": {"its C to the face's Ru": 2.15, "its N to the face's Ru": 2.21}, "its_most_stretched_bond": "C–C, by 4%", "bader_charge_of_the_bound_molecule_e": -0.29, "binding_energy_eV": {"r²SCAN+rVV10": -3.48, "rev-vdW-DF2": -3.03, "optB88-vdW": -2.75, "spread": "0.73 eV (21%)"}, "vibrations": "calculated", "desorption": {"log10_prefactor_per_second_at_250_C": 19.0, "log10_rate_constant_per_second": {"r²SCAN+rVV10": [-22.2, -14.3, -8.9], "rev-vdW-DF2": [-16.8, -10.0, -5.3], "optB88-vdW": [-13.5, -7.2, -3.0], "spread": [8.7, 7.1, 5.9]}}}, "fastest_reaction_by_r²SCAN+rVV10_at_250_C": {"equation": "aniline → NHPh* + H*, by N–H scission", "doubts": ["Some of these results are doubtful; see the notes after them."], "sort": "scission of its N–H bond", "lengths_at_its_top_Å": {"N–H, parting": 1.45}, "bader_charge_of_the_gas's_atoms_at_its_end_e": -1.01, "reaction_energy_eV": {"r²SCAN+rVV10": -3.47, "rev-vdW-DF2": -3.03, "optB88-vdW": -2.73, "spread": "0.74 eV (21%)"}, "vibrations": "calculated and estimated", "log10_prefactor_per_second_at_250_C": 13.3, "notes_on_the_results": {"doubts": ["By r²SCAN+rVV10 at 250 °C its H could return within a second, so its rate holds only if that H is carried off.", "Its reaction energy is that of a lower form of the product, to which no way was calculated."]}}, "other_reactions": [{"equation": "aniline → C₆H₆N* + H*, by C–H scission", "r²SCAN+rVV10": {"reaction_energy_eV": -3.14}}]}, "crystalline HfO₂": {"cell": "1.31 nm², 126 atoms before the gas, 1×1 k-points and 540 eV", "whole_molecule": {"held_by": "1 bond between its N and the face's Hf and 1 hydrogen bond between its H and the face's O", "shortest_distances_Å": {"its N to the face's Hf": 2.41, "its H to the face's O": 1.93}, "bader_charge_of_the_bound_molecule_e": 0.06, "binding_energy_eV": {"r²SCAN+rVV10": -1.69, "rev-vdW-DF2": -1.47, "optB88-vdW": -1.66, "HSE06-D3(BJ)": -1.76, "ωB97M-V": -1.82, "spread": "0.35 eV (21%)"}, "vibrations": "calculated", "desorption": {"log10_prefactor_per_second_at_250_C": 18.1, "log10_rate_constant_per_second": {"r²SCAN+rVV10": [-0.6, 3.0, 5.4], "rev-vdW-DF2": [2.0, 5.1, 7.1], "optB88-vdW": [-0.2, 3.3, 5.7], "HSE06-D3(BJ)": [-1.4, 2.3, 4.8], "ωB97M-V": [-2.1, 1.7, 4.3], "spread": [4.1, 3.4, 2.8]}}}, "fastest_reaction_by_r²SCAN+rVV10_at_250_C": {"equation": "OH* + aniline → NHPh* + H₂O", "doubts": ["Some of these results are doubtful; see the notes after them."], "sort": "condensation of its N–H with the face's O–H group", "lengths_at_its_top_Å": {"N–H, parting": 1.66, "H–O, forming": 1.06, "Hf–N, forming": 2.27}, "reaction_energy_with_the_by_product_in_the_gas_eV": {"r²SCAN+rVV10": 0.19, "rev-vdW-DF2": 0.25, "optB88-vdW": 0.17, "HSE06-D3(BJ)": 0.02, "ωB97M-V": 0.16, "spread": "0.23 eV (121%)"}, "desorption_barrier_of_the_by_product_eV": {"r²SCAN+rVV10": 1.19, "rev-vdW-DF2": 1.03, "optB88-vdW": 1.07, "HSE06-D3(BJ)": 1.09, "ωB97M-V": 1.12, "spread": "0.16 eV (13%)"}, "vibrations": "calculated and estimated", "log10_prefactor_per_second_at_250_C": 13.8, "notes_on_the_results": {"doubts": ["Its top has no imaginary vibration among the atoms that were moved, so it's very flat, or needs more of the face to move.", "A path with a saddle 0.26 eV lower was passed over, for its poorer product or its other stages."]}}, "other_reactions": [{"equation": "aniline → NHPh* + H*, by N–H scission", "doubts": ["Some of these results are doubtful; see the notes after them."], "r²SCAN+rVV10": {"reaction_energy_eV": -0.99}, "notes_on_the_results": {"doubts": ["At 250 °C its product mostly falls back.", "Bonds changed as its surface was relaxed, so that may differ from its description.", "Its reaction energy is that of a lower form of the product, to which no way was calculated."]}}]}}, "inhibitor_layers": {"Ru(0001)": {"form": "a layer of C₆H₆N from aniline, held by N–Ru and C–Ru bonds (aniline → C₆H₆N* + ½ H₂)", "molecules_in_the_cell": 3, "molecules_per_nm2": 1.9, "height_Å": 2.6, "bonds_to_the_face": {"N–Ru": {"for_each_molecule": 1.0, "mean_Å": 2.14}, "C–Ru": {"for_each_molecule": 4.7, "mean_Å": 2.28}}, "share_of_the_face_hidden_from_above": 0.74, "widest_opening_from_above_Å": 3.6, "widest_opening_with_one_missing_Å": 6.8, "energy_of_adding_the_first_eV": {"r²SCAN+rVV10": -2.85, "rev-vdW-DF2": -2.47, "optB88-vdW": -2.26, "spread": "0.59 eV (21%)"}, "loss_by_H₂": {"equation": "C₆H₆N* + H₂ → aniline + H*", "doubts": ["Some of these results are doubtful; see the notes after them."], "note": "In r²SCAN+rVV10 its top is crossed far faster than this, and the rate is set by the escape of what leaves.", "reaction_energy_with_the_by_product_adsorbed_eV": {"rev-vdW-DF2": -0.86, "optB88-vdW": -0.77}, "reaction_energy_with_the_by_product_in_the_gas_eV": {"r²SCAN+rVV10": 1.84, "rev-vdW-DF2": 1.58, "optB88-vdW": 1.45, "spread": "0.39 eV (21%)"}, "vibrations": "calculated", "log10_rate_per_molecule_per_second": {"r²SCAN+rVV10": [-14.5, -9.3, -6.3], "rev-vdW-DF2": [-10.7, -6.8, -4.2], "optB88-vdW": [-9.2, -5.6, -3.2], "spread": [5.3, 3.7, 3.1]}, "notes_on_the_results": {"doubts": ["The layer is crowded, in that its weakest molecule gains 0.5 eV less than a lone one in r²SCAN+rVV10. Any one molecule's loss can relieve that, so a fast loss may only thin the layer."]}}}, "crystalline HfO₂": {"form": "a layer of C₆H₆N from aniline, held by N–Hf bonds, in place of some of the face's OH (aniline + OH* → C₆H₆N* + H₂O)", "molecules_in_the_cell": 6, "molecules_per_nm2": 4.6, "height_Å": 4.6, "bonds_to_the_face": {"N–Hf": {"for_each_molecule": 1.5, "mean_Å": 2.23}}, "hydrogen_bonds": {"its N–H to the face's O": {"for_each_molecule": 0.5, "mean_Å": 2.3}}, "share_of_the_face_hidden_from_above": 0.99, "widest_opening_from_above_Å": 0.2, "widest_opening_with_one_missing_Å": 1.9, "energy_of_adding_the_first_eV": {"r²SCAN+rVV10": 0.13, "rev-vdW-DF2": 0.24, "optB88-vdW": 0.12, "HSE06-D3(BJ)": -0.04, "ωB97M-V": 0.02, "spread": "0.28 eV (215%)"}, "notes_on_the_results": {"doubts": ["At 200 °C, with the inhibitor at 100 Pa and what it gives off at 0.1 Pa, this layer's free energy is about 1.2 eV a cell above that of a layer of 3 molecules, by r²SCAN+rVV10 and a lone molecule's thermal terms. So it would fill only with more of the inhibitor, or less of that gas."]}}}, "precursor_on_a_full_layer": {"Ru(0001)": {"cell": "1.57 nm², with 139 atoms in the slab and its layer, 2×2 k-points and a cutoff of 510 eV", "not_searched": ["No further reaction was searched, since in the learned potential the precursor reacts freely with the face itself."], "whole_molecule": {"held_by": "no bond or hydrogen bond, going by distances", "shortest_distances_Å": {"its H to the face's Ru": 2.76}, "height_of_its_Ru_above_the_undisturbed_layer's_highest_heavy_atom_Å": 3.2, "bader_charge_of_the_bound_molecule_e": -0.05, "binding_energy_eV": {"r²SCAN+rVV10": -1.04, "rev-vdW-DF2": -0.87, "optB88-vdW": -1.16, "spread": "0.29 eV (28%)"}, "vibrations": "estimated", "desorption": {"log10_prefactor_per_second_at_250_C": 18.2, "log10_rate_constant_per_second": {"r²SCAN+rVV10": [7.2, 9.3, 10.8], "rev-vdW-DF2": [9.2, 11.0, 12.1], "optB88-vdW": [5.8, 8.2, 9.8], "spread": [3.4, 2.8, 2.3]}}}, "fastest_reaction_by_r²SCAN+rVV10_at_250_C": {"equation": "Ru(EtCp)₂ → C₁₄H₁₇Ru* + H*, by C–H scission", "doubts": ["Some of these results are doubtful; see the notes after them."], "sort": "scission of one of its C–H bonds", "lengths_at_its_top_Å": {"C–H, parting": 1.45}, "reaction_energy_eV": {"r²SCAN+rVV10": -1.58, "rev-vdW-DF2": -1.19, "optB88-vdW": -1.29, "spread": "0.39 eV (25%)"}, "vibrations": "estimated", "log10_prefactor_per_second_at_250_C": 12.8, "notes_on_the_results": {"doubts": ["By r²SCAN+rVV10 at 250 °C its H could return within a second, so its rate holds only if that H is carried off."]}}}, "crystalline HfO₂": {"note": "These take the layer as given, though r²SCAN+rVV10 doesn't show it to stay at 150 °C.", "cell": "1.31 nm², with 192 atoms in the slab and its layer, 1×1 k-points and a cutoff of 540 eV", "not_searched": ["The layer leaves no site for exchange of its EtCp with the face's O–H.", "The clean face's reaction Ru(EtCp)₂ → Ru(EtCp)* + EtCp* wasn't searched here."], "whole_molecule": {"held_by": "no bond or hydrogen bond, going by distances", "shortest_distances_Å": {"its H to an inhibitor's C": 2.65}, "height_of_its_Ru_above_the_undisturbed_layer's_highest_heavy_atom_Å": 4.3, "bader_charge_of_the_bound_molecule_e": 0.0, "binding_energy_eV": {"r²SCAN+rVV10": -0.63, "rev-vdW-DF2": -0.55, "optB88-vdW": -0.79, "HSE06-D3(BJ)": -0.66, "ωB97M-V": -0.73, "spread": "0.24 eV (38%)"}, "vibrations": "estimated", "desorption": {"log10_rate_constant_per_second": {"r²SCAN+rVV10": [12.1, "at once", "at once"], "rev-vdW-DF2": ["at once", "at once", "at once"], "optB88-vdW": [10.1, 11.7, 12.7], "HSE06-D3(BJ)": [11.8, 13.0, "at once"], "ωB97M-V": [10.8, 12.3, "at once"]}}}}}, "precursor_on_a_layer_with_one_molecule_missing": {"Ru(0001)": {"cell": "1.57 nm², with 126 atoms in the slab and its layer, 2×2 k-points and a cutoff of 510 eV", "not_searched": ["No further reaction was searched, since in the learned potential the precursor reacts freely with the face itself."], "whole_molecule": {"held_by": "bonding of its Ru to the face's Ru and bonding of its C to the face's Ru", "shortest_distances_Å": {"its C to the face's Ru": 2.17, "its Ru to the face's Ru": 2.52}, "height_of_its_Ru_above_the_undisturbed_layer's_highest_heavy_atom_Å": 0.0, "bader_charge_of_the_bound_molecule_e": -0.59, "binding_energy_eV": {"r²SCAN+rVV10": -1.99, "rev-vdW-DF2": -1.62, "optB88-vdW": -1.64, "spread": "0.37 eV (19%)"}, "vibrations": "estimated", "desorption": {"log10_prefactor_per_second_at_250_C": 19.0, "log10_rate_constant_per_second": {"r²SCAN+rVV10": [-4.4, 0.1, 3.1], "rev-vdW-DF2": [0.0, 3.7, 6.1], "optB88-vdW": [-0.2, 3.5, 6.0], "spread": [4.4, 3.6, 3.0]}}}, "fastest_reaction_by_r²SCAN+rVV10_at_250_C": {"equation": "Ru(EtCp)₂ → C₁₄H₁₇Ru* + H*, by C–H scission", "sort": "scission of one of its C–H bonds", "lengths_at_its_top_Å": {"C–H, parting": 1.45}, "reaction_energy_eV": {"r²SCAN+rVV10": -2.4, "rev-vdW-DF2": -1.94, "optB88-vdW": -1.83, "spread": "0.57 eV (24%)"}, "vibrations": "estimated", "log10_prefactor_per_second_at_250_C": 12.6}}, "crystalline HfO₂": {"note": "These take the layer as given, though r²SCAN+rVV10 doesn't show it to stay at 150 °C.", "cell": "1.31 nm², with 181 atoms in the slab and its layer, 1×1 k-points and a cutoff of 540 eV", "not_searched": ["The clean face's reaction Ru(EtCp)₂ → Ru(EtCp)* + EtCp* wasn't searched here."], "whole_molecule": {"held_by": "no bond or hydrogen bond, going by distances", "shortest_distances_Å": {"its Ru to an inhibitor's H": 3.01}, "height_of_its_Ru_above_the_undisturbed_layer's_highest_heavy_atom_Å": 2.6, "bader_charge_of_the_bound_molecule_e": 0.0, "binding_energy_eV": {"r²SCAN+rVV10": -0.82, "rev-vdW-DF2": -0.71, "optB88-vdW": -1.03, "HSE06-D3(BJ)": -0.84, "ωB97M-V": -0.95, "spread": "0.32 eV (39%)"}, "vibrations": "estimated", "desorption": {"log10_prefactor_per_second_at_250_C": 18.2, "log10_rate_constant_per_second": {"r²SCAN+rVV10": [9.8, 11.5, 12.5], "rev-vdW-DF2": [11.1, 12.5, "at once"], "optB88-vdW": [7.3, 9.4, 10.8], "HSE06-D3(BJ)": [9.6, 11.2, 12.3], "ωB97M-V": [8.3, 10.2, 11.5], "spread": [3.8, 3.1, null]}}}}}, "comparison": {"about": "These are calculated steps on ideal slabs, and no forecast of whether or where a film grows, even where the methods agree. A rule that we built on such steps called 22 of 50 published cases of selective deposition rightly (44%), where always saying “no selectivity” gets 25. What follows comes from the same states as the rates above. The precursor's uptake is how often an empty site gains it for at least a second. Where the bound molecule stays that long, every collision is assumed to count, less any that a calculated saddle before that state turns back. Otherwise it's the collisions times the chance of its likeliest reaction that leaves its central atom there. It has a range where a product can fall back or carry that atom off, or where the whole molecule, if it ignored its neighbours, would fill most sites but leaves within a second, as the further step that uses that state up takes a second or no time. Where r²SCAN+rVV10 has a by-product leave within that second, its calculated exit is the further step, and gives no range. By our own criterion the inhibitor stays where a lone molecule takes the layer's form within 100 s at 100 Pa, and then can't return to the gas within a second. A form that loses an H to a metal, or an acidic one to a bare metallic nitride's N or a metal's adsorbed O (whose hop to the metal is assumed), stays instead unless it's over 0.2 eV uphill in free energy, with that H adsorbed or gone as H₂ at 0.1 Pa, and always where we lack the H's energy. The layer is then taken to be complete, unless heat removes one of its molecules, or takes one over the top of a scission on a metal (other than a β hydrogen's), within a second, which may only thin it, and the precursor then has no rate. Nor has it where a form that wouldn't last crosses such a top, or loses one of two fragments other than H, sooner than it returns to the gas. Otherwise, where no form stays the surface is taken to be clean, though a few molecules may still break there, and where only another form does, whose layer wasn't calculated, the precursor has no rate. A layer is full by our own cut-off on what a further molecule gains, and a missing molecule's site is as it was before the inhibitor came. Further bonds, cross-links and reactions of a molecule's leftover ligands are left out, and only a few sorts of loss were searched. A form that has given off a by-product is assumed not to return, though on a hydroxylated oxide it might, by taking a neighbouring OH's proton.", "the_inhibitor's_fate": {"Ru(0001)": {"note": "These leave out its decomposition, which has no calculated rate.", "r²SCAN+rVV10": ["stays unless it decomposes", "stays unless it decomposes", "stays unless it decomposes"], "rev-vdW-DF2": ["stays unless it decomposes", "stays unless it decomposes", "stays unless it decomposes"], "optB88-vdW": ["stays unless it decomposes", "stays unless it decomposes", "stays unless it decomposes"]}, "crystalline HfO₂": {"note": "These leave out its decomposition, which has no calculated rate.", "r²SCAN+rVV10": ["stays in another form", "stays but may not fill its layer", "stays but may not fill its layer"], "rev-vdW-DF2": ["reacts too slowly to stay", "stays but may not fill its layer", "stays but may not fill its layer"], "optB88-vdW": ["stays in another form", "stays but may not fill its layer", "stays but may not fill its layer"], "HSE06-D3(BJ)": ["stays in another form", "stays but may not fill its layer", "stays but may not fill its layer"], "ωB97M-V": ["stays in another form", "stays but may not fill its layer", "stays but may not fill its layer"]}}, "log10_of_the_precursor's_uptake_on_Ru(0001)_over_that_on_crystalline HfO₂": {"without the inhibitor": {"r²SCAN+rVV10": [15.6, 13.6, 12.2], "rev-vdW-DF2": [18.0, 15.5, 13.8], "optB88-vdW": [13.4, 11.9, 10.8], "spread": [4.6, 3.6, 3.0]}}, "at_250_C": {"the inhibitor": "By r²SCAN+rVV10, on Ru(0001) the inhibitor stays unless it decomposes, and on crystalline HfO₂ it stays but may not fill its layer. On Ru(0001) one more molecule would still lower the free energy, by about 0.2 eV, so a real layer may be denser, and may block better. On Ru(0001) no rate is given for the layer's loss by heat. On crystalline HfO₂ the full layer's free energy is about 1.2 eV a cell above that of 3 of its 6 molecules, with its by-product at 0.1 Pa, so it may not fill. On crystalline HfO₂ no rate is given for the layer's loss by heat or H₂. The film's own surface is like Ru(0001), so in this model further doses of the inhibitor would fare on the film as they do there.", "without the inhibitor": "By r²SCAN+rVV10, on Ru(0001) the precursor binds by 3.2 eV and stays, and is assumed to be taken up at every collision, which is an upper limit, as any barrier on its way in is left out. On Ru(0001) its bound state already has a bond far longer than in the gas, and so is partly reacted. On crystalline HfO₂ the precursor is taken up by reacting (O–H* + Ru(EtCp)₂ → O–Ru(EtCp)* + EtCpH), at about 10^-9 s⁻¹. On crystalline HfO₂ part of that reaction's way has no calculated top, so the rate may be too high. Its calculated uptake is at least tenfold faster on Ru(0001) by all 3 methods."}}}